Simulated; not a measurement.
{"material": "R-3m Sb(0001) on Pm-3m ThTe(110)", "family": "joints between two conductors", "design": {"substrate": "ThTe", "film": "Sb", "fit": 1}, "method": "One abrupt interface between two stoichiometric slabs in vacuum, at 0 K, with the film strained to the substrate. Indices are on the axes of each space group's standard setting. Each crystal was relaxed beforehand in r²SCAN+rVV10 in VASP. The learned potential PET-MAD ranked its faces and endings, and with D3 chose the arrangement, and but for magnetic metals and some other magnets set the film's thinning and inner displacements and each slab's far face, which DFT holds as they are. r²SCAN+rVV10 in our DFT code (PAW, 480 eV, dipole correction) relaxed up to 6 Å on each side of the interface, and the same atoms of each slab alone, for up to three pairs of endings. The values are those of the pair with the highest work of separation less the cost of its two cuts, which is the potential's less what the bare slabs gain in DFT.", "check_against_measurements": {"summary": "The works were compared with published values for 30 pairs. The 6 pairs of solid elements, whose values rest on estimated surface energies, were 0.27 J/m² off (root mean square), but the 24 of a metal on a carbide, nitride or boride, mostly measured as liquid drops and then raised by 28% (the median by which the solid metals' calculated surface energies exceed their liquids' measured surface tensions), were 1.3 J/m² too high on average, and their differences hardly beat predicting none (1.15 against 1.26 J/m²). The work functions of 41 faces, nearly all of elements, were 0.31 eV off, and 0.11 eV too low on average. Works between other compounds, and the distance, are unchecked. About a fifth of the library was added after this comparison: most of its magnets, ordered alloys and semimetals, every crystal of over 24 atoms, and those with Pr, Nd or a noble gas.", "properties": {"work of separation": {"bar": "missed, with an error in a change of 1.18 J/m², against a bar of 0.45 and 1.44 for predicting no change", "least_change_taken_as_resolved": "1.45 J/m²"}, "contact potential": {"bar": "missed, with an error in a change of 0.41 eV, against a bar of 0.30 and 0.82 for predicting no change", "least_change_taken_as_resolved": "0.45 eV"}}}, "warnings": ["Nothing tests how far the two crystals would react in time, or whether this interface could be grown. Other faces, endings or oxygen contents can give very different values."], "caution": "Some of these results are doubtful; see the notes after them.", "substrate": {"formula": "ThTe", "space_group": "Pm-3m", "lattice_lengths_A": [3.852, 3.852, 3.852], "face": "(110)", "cells_in_the_ending": 1, "outer_planes_before_relaxing": "ThTe, ThTe at 2.7 Å", "on_the_relaxed_bare_face": "each element's outermost atom lies at a depth of 0.0 Å for Te and 0.3 Å for Th", "bare_work_function_eV": 2.61}, "film": {"formula": "Sb", "space_group": "R-3m", "lattice_lengths_A": [4.33, 4.33, 11.337], "face": "(0001)", "cells_in_the_ending": 1, "outer_planes_before_relaxing": "Sb, Sb at 1.5 Å", "note": "The lattice lengths are the unstrained crystal's, and the bare levels the strained film's.", "bare_work_function_eV": 4.45}, "fit": "5 cells of Sb(0001) on 4 of ThTe(110), with [10-10] along [001], in 83.9 Å² and 80 atoms; the film is strained by +2.7% and +0.7% in the plane and −2.3% along its normal", "values": {"work_of_separation_J_per_m2": 1.01, "shortest_distance_across_A": 3.22, "contact_potential_eV": 1.84}, "standard_errors": {}, "definitions": {"work_of_separation_J_per_m2": "The energy to part the interface into two relaxed slabs, with the film still strained.", "shortest_distance_across_A": "The shortest distance between an atom of the substrate and one of the film.", "contact_potential_eV": "The film's work function less the substrate's, on the bare faces that join."}, "search": ["the learned potential PET-MAD, with D3's dispersion, relaxed 32 placings, and has a work of separation of 1.02 J/m² for this one", "ThTe ends, before relaxing and in one cell of its face, in ThTe, ThTe at 2.7 Å", "Sb ends, before relaxing and in one cell of its face, in Sb, Sb at 1.5 Å"], "other_endings": [], "bonding": "shortest distance across 3.22 Å (Sb–Th, the film's atom first); contacts within 1.17 times their covalent radii and 0.7 Å of both atoms' shortest: Sb–Th 6.0 per nm² at 3.22–3.45 Å", "structure": {"cell_A": [[-7.704, 0.0, 0.0], [-3.852, -10.895, 0.0], [0.0, 0.0, 40.32]], "symbols": "Th Te Th Te Th Te Th Te Th Te Th Te Th Te Th Te Th Te Th Te Th Te Th Te Th Te Th Te Th Te Th Te Th Te Th Te Th Te Th Te Sb Sb Sb Sb Sb Sb Sb Sb Sb Sb Sb Sb Sb Sb Sb Sb Sb Sb Sb Sb Sb Sb Sb Sb Sb Sb Sb Sb Sb Sb Sb Sb Sb Sb Sb Sb Sb Sb Sb Sb", "substrate_atoms": 40, "positions_from_the_learned_potential_A": [[-7.72, -5.44, 7.26], [-5.79, -2.72, 6.92], [-7.71, -2.72, 9.74], [-5.78, -5.45, 9.8], [-7.7, -5.45, 12.48], [-5.78, -2.72, 12.48], [-7.7, -2.72, 15.2], [-5.77, -5.45, 15.16], [-7.69, -5.45, 17.79], [-5.75, -2.74, 17.84], [-3.87, -5.44, 7.26], [-1.94, -2.72, 6.92], [-3.86, -2.72, 9.74], [-1.93, -5.45, 9.8], [-3.85, -5.45, 12.48], [-1.93, -2.72, 12.48], [-3.85, -2.73, 15.17], [-9.62, -5.45, 15.16], [-3.84, -5.47, 17.78], [-1.94, -2.74, 17.82], [-7.72, -10.89, 7.26], [-5.79, -8.16, 6.92], [-7.71, -8.17, 9.74], [-5.78, -10.89, 9.8], [-3.85, 0.0, 12.48], [-5.78, -8.17, 12.48], [-7.7, -8.18, 15.17], [-1.88, -0.0, 15.18], [-3.83, -0.01, 17.72], [-5.8, -8.17, 17.82], [-3.87, -10.89, 7.26], [-9.64, -8.16, 6.92], [-3.86, -8.17, 9.74], [-9.64, -10.89, 9.8], [0.0, 0.0, 12.48], [-9.63, -8.17, 12.48], [-3.85, -8.19, 15.2], [-5.8, -0.01, 15.18], [-7.69, -0.01, 18.03], [-9.6, -8.18, 17.84], [-6.4, -0.01, 33.4], [-7.7, -2.19, 31.93], [-1.31, -0.02, 29.64], [-2.61, -2.19, 28.19], [-7.74, -2.19, 25.98], [-1.35, -0.01, 24.5], [-6.51, -0.02, 22.43], [-7.81, -2.06, 20.82], [-2.55, -2.19, 33.4], [-3.85, -4.37, 31.93], [-5.16, -2.2, 29.64], [-6.46, -4.37, 28.19], [-3.89, -4.37, 25.98], [-5.19, -2.18, 24.53], [-2.6, -2.19, 22.32], [-3.93, -4.44, 20.88], [-2.55, -6.55, 33.4], [-3.85, -8.73, 31.93], [-5.16, -6.55, 29.64], [-6.46, -8.73, 28.19], [-3.89, -8.73, 25.98], [-5.2, -6.53, 24.49], [-2.62, -6.6, 22.32], [-3.96, -8.87, 20.82], [-6.4, -4.37, 33.4], [-7.7, -6.55, 31.93], [-9.01, -4.37, 29.64], [-2.61, -6.55, 28.19], [-7.74, -6.55, 25.98], [-9.06, -4.39, 24.49], [-6.47, -4.33, 22.33], [-7.78, -6.48, 20.89], [-6.4, -8.73, 33.4], [-3.85, -0.01, 31.93], [-9.01, -8.73, 29.64], [-6.46, -0.01, 28.19], [-3.89, -0.01, 25.98], [-9.04, -8.73, 24.52], [-6.45, -8.73, 22.32], [-3.96, -0.01, 20.92]], "relaxed_positions_A": [[-7.72, -5.44, 7.26], [-5.79, -2.72, 6.92], [-7.71, -2.72, 9.74], [-5.78, -5.45, 9.8], [-7.7, -5.45, 12.48], [-5.78, -2.72, 12.48], [-7.71, -2.71, 15.23], [-5.78, -5.44, 15.19], [-7.72, -5.48, 17.88], [-5.77, -2.73, 17.88], [-3.87, -5.44, 7.26], [-1.94, -2.72, 6.92], [-3.86, -2.72, 9.74], [-1.93, -5.45, 9.8], [-3.85, -5.45, 12.48], [-1.93, -2.72, 12.48], [-3.86, -2.72, 15.21], [-9.63, -5.45, 15.19], [-3.86, -5.41, 17.86], [-1.95, -2.74, 17.85], [-7.72, -10.89, 7.26], [-5.79, -8.16, 6.92], [-7.71, -8.17, 9.74], [-5.78, -10.89, 9.8], [-3.85, 0.0, 12.48], [-5.78, -8.17, 12.48], [-7.71, -8.17, 15.22], [-1.9, 0.0, 15.21], [-3.85, -0.0, 17.84], [-5.8, -8.15, 17.86], [-3.87, -10.89, 7.26], [-9.64, -8.16, 6.92], [-3.86, -8.17, 9.74], [-9.64, -10.89, 9.8], [0.0, 0.0, 12.48], [-9.63, -8.17, 12.48], [-3.85, -8.18, 15.23], [-5.79, 0.0, 15.2], [-7.73, 0.01, 18.02], [-9.62, -8.17, 17.88], [-6.39, -0.02, 33.49], [-7.69, -2.2, 32.03], [-1.3, -0.02, 29.74], [-2.59, -2.2, 28.29], [-7.73, -2.2, 26.08], [-1.34, 0.0, 24.61], [-6.47, -0.04, 22.54], [-7.84, -1.92, 20.83], [-2.54, -2.2, 33.49], [-3.84, -4.38, 32.03], [-5.15, -2.2, 29.74], [-6.44, -4.38, 28.29], [-3.88, -4.38, 26.08], [-5.18, -2.2, 24.62], [-2.57, -2.19, 22.39], [-3.89, -4.46, 21.0], [-2.54, -6.56, 33.49], [-3.84, -8.73, 32.03], [-5.15, -6.56, 29.74], [-6.44, -8.74, 28.29], [-3.88, -8.74, 26.08], [-5.21, -6.49, 24.55], [-2.59, -6.64, 22.38], [-3.95, -8.98, 20.89], [-6.39, -4.38, 33.49], [-7.69, -6.55, 32.03], [-9.0, -4.38, 29.74], [-2.59, -6.56, 28.29], [-7.73, -6.56, 26.08], [-9.04, -4.4, 24.58], [-6.43, -4.34, 22.39], [-7.74, -6.48, 20.99], [-6.39, -8.74, 33.49], [-3.84, -0.02, 32.03], [-9.0, -8.74, 29.74], [-6.44, -0.02, 28.29], [-3.88, -0.02, 26.08], [-9.05, -8.73, 24.61], [-6.41, -8.77, 22.44], [-3.92, -0.01, 21.06]], "largest_force_eV_per_A": 0.043}, "notes_on_the_results": {"warnings": ["Sb has few states at its Fermi level, which its faces, strain or doping can therefore move, and it's calculated without spin–orbit coupling."]}, "run_times": ["structure search with the learned potential PET-MAD and D3 (80 atoms): 105 s on 16 vCPUs (AMD EPYC).", "r²SCAN+rVV10 relaxation of a slab in our DFT code, 3 runs (40 to 80 atoms): 52 to 264 s each on 16 vCPUs (Intel Xeon).", "r²SCAN+rVV10 single point of a slab in our DFT code (80 atoms): 270 s on 60 vCPUs (AMD EPYC).", "r²SCAN+rVV10 single point of a slab in our DFT code, 2 runs (40 atoms): 182 to 237 s each on 16 vCPUs (Intel Xeon)."]}